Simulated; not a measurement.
{"material": "Sr₀.₅Pb₀.₅HfO₃/PbSnO₃ on Sr₀.₅Ca₀.₅Hf₀.₇₅Sn₀.₂₅O₃(001)", "family": "junctions of perovskite oxides", "design": {"substrate": "Sr0.5Ca0.5Hf0.75Sn0.25O3", "face": "001", "first": "Sr0.5Pb0.5HfO3", "second": "PbSnO3"}, "junction": "Sr₀.₅Pb₀.₅HfO₃/PbSnO₃ on Sr₀.₅Ca₀.₅Hf₀.₇₅Sn₀.₂₅O₃(001)", "structure": "perovskite", "substrate": "Sr₀.₅Ca₀.₅Hf₀.₇₅Sn₀.₂₅O₃", "face": "(001)", "method": {"program": "dft", "version": "0.2.0 for most permittivities and relaxations of superlattices", "settings": "PAW at 520 eV. Each layer is relaxed in r²SCAN as a strained bulk crystal. Its band edges are those of a dielectric-dependent hybrid, which is PBE0 with its share of exact exchange set once to the inverse of the layer's electronic permittivity in r²SCAN. r²SCAN adds the shifts from a finer k-mesh and from spin–orbit coupling. The potentials at the atoms of an r²SCAN superlattice line up the two layers, whose middles are held while the interfaces relax, and the barriers are the mean of its two interfaces'."}, "check_against_measurements": {"summary": "The barrier for holes was compared with five measured junctions (Schafranek et al., 2011; Treske et al., 2015; Baniecki et al., 2017; Kim et al., 2019; Hoffmann et al., 2026), which are too few for a verdict. Two of the five are photoemission values that their authors think 0.3 and 0.4 eV too small, and two more junctions were left out since laboratories disagree. Its mean error was 0.58 eV in a value, more than the measured values' mean size of 0.34 eV, and 0.43 eV in a change between two junctions, which beats predicting no change (0.73 eV) only through one of the five. Two barriers calculated as 1.1 eV were measured as 0.16 and 0.30 eV, and one calculated as −0.54 eV as 0.15 eV. HSE06, which hadn't been chosen beforehand, did better on the same five, with 0.37 eV in a value and 0.16 eV in a change. The barrier for electrons did worse than predicting no change, with a mean error of 1.2 eV on six junctions, whose values were derived from valence offsets and gaps, or from tunnelling fits that their authors call underestimates (Kim et al., 2017 and 2019; Cho et al., 2021). Alloys and the gaps are unchecked.", "properties": {"barrier for holes": {"bar": "missed, with too few cases, an error in a change of 0.43 eV, against a bar of 0.35 and 0.73 for predicting no change, and an error in a value of 0.58 eV, against a bar of 0.17", "least_change_taken_as_resolved": "0.75 eV"}}, "failed": {"barrier for electrons": "an error in a change of 0.83 eV, against a bar of 0.13 and 0.27 for predicting no change"}}, "warnings": "An alloy is one small ordered cell, the interfaces are undoped, and the atoms don't vibrate. Whether a layer could be grown, or would relax its strain, separate or take another structure, is untested. Each bulk layer keeps a centre of inversion, so a ferroelectric is calculated unpolarised. The superlattice's free planes can polarise. In five junctions with a titanate, barring their moves in the plane changed the r²SCAN line-up by up to 0.05 eV. Relaxed in the DFT code's r²SCAN, eleven alloys' lattice constants lay from 0.1% below to 0.8% above the interpolated ones, so an alloy's strains can be out by that much. Two B cations in equal amounts are in rock-salt order, whose gap may be far from a random alloy's. The layers share an AO plane at one interface and a BO₂ plane at the other, and the barriers are the mean of the two. Those planes leave no charge even where the cations' valences differ, so any electron gas is left out.", "definitions": "The barrier for electrons is the second layer's conduction edge less the first's, and that for holes is the first's valence edge less the second's. Of the four methods, the last is the result, and the only one that the check against measurements speaks of. The substrate only sets the lattice in the plane. Strain is positive under tension, against a lattice that in an alloy is interpolated linearly between calculated ones.", "barriers_from_the_first_layer_into_the_second_eV": {"r²SCAN": {"electrons": -1.834, "holes": 0.327}, "HSE06": {"electrons": -1.883, "holes": 0.435}, "dielectric-dependent hybrid": {"electrons": -1.98, "holes": 0.297}, "that hybrid with spin–orbit coupling": {"electrons": -1.399, "holes": 0.317}}, "calculated_alignment": "staggered (type II)", "layers": [{"material": "Sr₀.₅Pb₀.₅HfO₃", "is_an_ordered_model_of_an_alloy": true, "strains_along_the_cell_vectors_in_the_plane_percent": [-1.73, -1.73], "principal_strains_in_the_plane_percent": [-1.73, -1.73], "strain_along_the_growth_percent": 1.43, "mean_bonds_A": {"Hf–O": 2.075}, "mean_B_O_B_angles_degrees": {"in the plane": 155.7, "across the plane": 162.0}, "electronic_permittivity_r2scan": 4.88, "share_of_exact_exchange": 0.205, "orbitals_of_the_edges_r2scan": {"valence": {"O 2p": 0.751, "Pb 6s": 0.241}, "conduction": {"O 2s": 0.08, "O 2p": 0.139, "Hf 6s": 0.006, "Hf 5d": 0.107, "Pb 6p": 0.658}}, "gap_eV": {"r²SCAN": 3.739, "HSE06": 4.365, "dielectric-dependent hybrid": 4.744, "that hybrid with spin–orbit coupling": 4.126}, "structure_before_relaxing_A": {"symbols": ["O", "O", "O", "O", "O", "O", "O", "O", "O", "O", "O", "O", "Hf", "Hf", "Hf", "Hf", "Sr", "Pb", "Sr", "Pb"], "cell": [[5.697, 0.0, 0.0], [0.0, 5.697, 0.0], [0.0, 0.0, 8.28404]], "positions": [[1.281825, 1.566675, -0.207106], [4.130325, 1.281825, 0.207106], [1.566675, 4.415175, -0.207106], [4.415175, 4.130325, 0.207106], [0.284843, 0.0, 2.07101], [2.563657, 2.8485, 2.07101], [1.281825, 1.566675, 4.349126], [4.130325, 1.281825, 3.934914], [1.566675, 4.415175, 4.349126], [4.415175, 4.130325, 3.934914], [-0.284843, 0.0, 6.21303], [3.133343, 2.8485, 6.21303], [0.0, 0.0, 0.0], [2.8485, 2.8485, 0.0], [0.0, 0.0, 4.14202], [2.8485, 2.8485, 4.14202], [2.8485, 0.0, 2.07101], [0.0, 2.8485, 2.07101], [2.8485, 0.0, 6.21303], [0.0, 2.8485, 6.21303]]}, "structure_after_relaxing_A": {"symbols": ["O", "O", "O", "O", "O", "O", "O", "O", "O", "O", "O", "O", "Hf", "Hf", "Hf", "Hf", "Sr", "Pb", "Sr", "Pb"], "cell": [[5.697, 0.0, 0.0], [0.0, 5.697, 0.0], [0.0, 0.0, 8.315207]], "positions": [[1.196095, 1.653593, 8.020528], [4.000626, 1.154066, 0.190498], [1.696374, 4.542934, 8.124708], [4.500905, 4.043407, 0.294679], [0.318218, 0.088895, 2.078802], [2.519726, 2.866661, 2.078802], [1.196095, 1.653593, 4.452282], [4.000626, 1.154066, 3.967105], [1.696374, 4.542934, 4.348102], [4.500905, 4.043407, 3.862924], [5.378782, -0.088895, 6.236405], [3.177274, 2.830339, 6.236405], [-0.0, -0.0, 0.0], [2.8485, 2.8485, 0.0], [-0.0, -0.0, 4.157603], [2.8485, 2.8485, 4.157603], [2.874596, -0.12915, 2.078802], [0.007988, 2.752892, 2.078802], [2.822404, 0.12915, 6.236405], [-0.007988, 2.944108, 6.236405]]}}, {"material": "PbSnO₃", "is_an_ordered_model_of_an_alloy": false, "strains_along_the_cell_vectors_in_the_plane_percent": [-1.08, -1.08], "principal_strains_in_the_plane_percent": [-1.08, -1.08], "strain_along_the_growth_percent": 1.14, "mean_bonds_A": {"Sn–O": 2.062}, "mean_B_O_B_angles_degrees": {"in the plane": 158.5, "across the plane": 161.8}, "electronic_permittivity_r2scan": 5.58, "share_of_exact_exchange": 0.179, "orbitals_of_the_edges_r2scan": {"valence": {"O 2p": 0.784, "Pb 6s": 0.203, "Pb 6p": 0.005}, "conduction": {"O 2s": 0.126, "O 2p": 0.257, "Sn 5s": 0.564, "Pb 6s": 0.046, "Pb 6p": 0.008}}, "gap_eV": {"r²SCAN": 2.232, "HSE06": 2.917, "dielectric-dependent hybrid": 3.061, "that hybrid with spin–orbit coupling": 3.043}, "structure_before_relaxing_A": {"symbols": ["O", "O", "O", "O", "O", "O", "O", "O", "O", "O", "O", "O", "Sn", "Sn", "Sn", "Sn", "Pb", "Pb", "Pb", "Pb"], "cell": [[5.697, 0.0, 0.0], [0.0, 5.697, 0.0], [0.0, 0.0, 8.197063]], "positions": [[1.281825, 1.566675, -0.204938], [4.130325, 1.281825, 0.204938], [1.566675, 4.415175, -0.204938], [4.415175, 4.130325, 0.204938], [0.284834, 0.0, 2.049266], [2.563666, 2.8485, 2.049266], [1.281825, 1.566675, 4.30347], [4.130325, 1.281825, 3.893594], [1.566675, 4.415175, 4.30347], [4.415175, 4.130325, 3.893594], [-0.284834, 0.0, 6.147797], [3.133334, 2.8485, 6.147797], [0.0, 0.0, 0.0], [2.8485, 2.8485, 0.0], [0.0, 0.0, 4.098532], [2.8485, 2.8485, 4.098532], [2.8485, 0.0, 2.049266], [0.0, 2.8485, 2.049266], [2.8485, 0.0, 6.147797], [0.0, 2.8485, 6.147797]]}, "structure_after_relaxing_A": {"symbols": ["O", "O", "O", "O", "O", "O", "O", "O", "O", "O", "O", "O", "Sn", "Sn", "Sn", "Sn", "Pb", "Pb", "Pb", "Pb"], "cell": [[5.697, 0.0, 0.0], [0.0, 5.697, 0.0], [0.0, 0.0, 8.23706]], "positions": [[1.205294, 1.639791, 8.010823], [4.053794, 1.208709, 0.226236], [1.643206, 4.488291, 8.010823], [4.491706, 4.057209, 0.226236], [0.327818, 0.040564, 2.059265], [2.520682, 2.889064, 2.059265], [1.205294, 1.639791, 4.344766], [4.053794, 1.208709, 3.892294], [1.643206, 4.488291, 4.344766], [4.491706, 4.057209, 3.892294], [5.369182, -0.040564, 6.177795], [3.176318, 2.807936, 6.177795], [0.0, 0.0, -0.0], [2.8485, 2.8485, -0.0], [0.0, 0.0, 4.11853], [2.8485, 2.8485, 4.11853], [2.846491, -0.099058, 2.059265], [0.002009, 2.749442, 2.059265], [2.850509, 0.099058, 6.177795], [-0.002009, 2.947558, 6.177795]]}}], "superlattice": {"thicknesses_A": {"PbSnO₃": 22.7, "Sr₀.₅Pb₀.₅HfO₃": 27.0}, "atoms_held": [1, 3, 6, 8, 11, 14, 17, 20, 23, 26, 29, 31, 34, 36, 39, 42, 45, 48, 51, 53, 56, 59, 63, 66, 70, 73, 76, 79, 82, 85, 89, 92, 95, 98, 102, 105, 108, 111, 115, 118], "structure_before_relaxing_A": {"symbols": ["O", "O", "O", "O", "O", "O", "O", "O", "O", "O", "O", "O", "O", "O", "O", "O", "O", "O", "O", "O", "O", "O", "O", "O", "O", "O", "O", "O", "O", "O", "O", "O", "O", "Sn", "Sn", "Sn", "Sn", "Sn", "Sn", "Sn", "Sn", "Sn", "Sn", "Sn", "Pb", "Pb", "Pb", "Pb", "Pb", "Pb", "Pb", "Pb", "Pb", "Pb", "Pb", "O", "O", "O", "O", "O", "O", "O", "O", "O", "O", "O", "O", "O", "O", "O", "O", "O", "O", "O", "O", "O", "O", "O", "O", "O", "O", "O", "O", "O", "O", "O", "O", "O", "O", "O", "O", "O", "O", "O", "Hf", "Hf", "Hf", "Hf", "Hf", "Hf", "Hf", "Hf", "Hf", "Hf", "Hf", "Hf", "Hf", "Sr", "Sr", "Sr", "Pb", "Pb", "Pb", "Sr", "Sr", "Sr", "Sr", "Pb", "Pb", "Pb"], "cell": [[5.697, 0.0, 0.0], [0.0, 5.697, 0.0], [0.0, 0.0, 49.676338]], "positions": [[1.205294, 1.639791, 49.450101], [1.205294, 1.639791, 8.010823], [1.205294, 1.639791, 16.247883], [4.053794, 1.208709, 8.463296], [4.053794, 1.208709, 16.700356], [1.643206, 4.488291, 49.450101], [1.643206, 4.488291, 8.010823], [1.643206, 4.488291, 16.247883], [4.491706, 4.057209, 8.463296], [4.491706, 4.057209, 16.700356], [0.327818, 0.040564, 2.059265], [0.327818, 0.040564, 10.296325], [0.327818, 0.040564, 18.533385], [2.520682, 2.889064, 2.059265], [2.520682, 2.889064, 10.296325], [2.520682, 2.889064, 18.533385], [1.205294, 1.639791, 4.344766], [1.205294, 1.639791, 12.581826], [1.205294, 1.639791, 20.818886], [4.053794, 1.208709, 3.892294], [4.053794, 1.208709, 12.129354], [4.053794, 1.208709, 20.366414], [1.643206, 4.488291, 4.344766], [1.643206, 4.488291, 12.581826], [1.643206, 4.488291, 20.818886], [4.491706, 4.057209, 3.892294], [4.491706, 4.057209, 12.129354], [4.491706, 4.057209, 20.366414], [5.369182, 5.656436, 6.177795], [5.369182, 5.656436, 14.414855], [3.176318, 2.807936, 6.177795], [3.176318, 2.807936, 14.414855], [3.176318, 2.807936, 22.651915], [0.0, 0.0, 0.0], [0.0, 0.0, 8.23706], [0.0, 0.0, 16.47412], [2.8485, 2.8485, 8.23706], [2.8485, 2.8485, 16.47412], [0.0, 0.0, 4.11853], [0.0, 0.0, 12.35559], [0.0, 0.0, 20.59265], [2.8485, 2.8485, 4.11853], [2.8485, 2.8485, 12.35559], [2.8485, 2.8485, 20.59265], [2.846491, 5.597942, 2.059265], [2.846491, 5.597942, 10.296325], [2.846491, 5.597942, 18.533385], [0.002009, 2.749442, 2.059265], [0.002009, 2.749442, 10.296325], [0.002009, 2.749442, 18.533385], [2.850509, 0.099058, 6.177795], [2.850509, 0.099058, 14.414855], [5.694991, 2.947558, 6.177795], [5.694991, 2.947558, 14.414855], [5.694991, 2.947558, 22.651915], [1.196095, 1.653593, 24.436038], [1.196095, 1.653593, 32.751245], [1.196095, 1.653593, 41.066452], [4.000626, 1.154066, 24.921215], [4.000626, 1.154066, 33.236422], [4.000626, 1.154066, 41.551629], [4.000626, 1.154066, 0.190498], [1.696374, 4.542934, 24.540218], [1.696374, 4.542934, 32.855425], [1.696374, 4.542934, 41.170632], [4.500905, 4.043407, 25.025396], [4.500905, 4.043407, 33.340603], [4.500905, 4.043407, 41.65581], [4.500905, 4.043407, 0.294679], [0.318218, 0.088895, 26.809519], [0.318218, 0.088895, 35.124726], [0.318218, 0.088895, 43.439933], [2.519726, 2.866661, 26.809519], [2.519726, 2.866661, 35.124726], [2.519726, 2.866661, 43.439933], [1.196095, 1.653593, 29.182999], [1.196095, 1.653593, 37.498206], [1.196095, 1.653593, 45.813413], [4.000626, 1.154066, 28.697822], [4.000626, 1.154066, 37.013029], [4.000626, 1.154066, 45.328236], [1.696374, 4.542934, 29.078819], [1.696374, 4.542934, 37.394026], [1.696374, 4.542934, 45.709233], [4.500905, 4.043407, 28.593641], [4.500905, 4.043407, 36.908848], [4.500905, 4.043407, 45.224055], [5.378782, 5.608105, 22.651915], [5.378782, 5.608105, 30.967122], [5.378782, 5.608105, 39.282329], [5.378782, 5.608105, 47.597536], [3.177274, 2.830339, 30.967122], [3.177274, 2.830339, 39.282329], [3.177274, 2.830339, 47.597536], [0.0, 0.0, 24.730717], [0.0, 0.0, 33.045924], [0.0, 0.0, 41.361131], [2.8485, 2.8485, 24.730717], [2.8485, 2.8485, 33.045924], [2.8485, 2.8485, 41.361131], [2.8485, 2.8485, 0.0], [0.0, 0.0, 28.88832], [0.0, 0.0, 37.203527], [0.0, 0.0, 45.518734], [2.8485, 2.8485, 28.88832], [2.8485, 2.8485, 37.203527], [2.8485, 2.8485, 45.518734], [2.874596, 5.56785, 26.809519], [2.874596, 5.56785, 35.124726], [2.874596, 5.56785, 43.439933], [0.007988, 2.752892, 26.809519], [0.007988, 2.752892, 35.124726], [0.007988, 2.752892, 43.439933], [2.822404, 0.12915, 22.651915], [2.822404, 0.12915, 30.967122], [2.822404, 0.12915, 39.282329], [2.822404, 0.12915, 47.597536], [5.689012, 2.944108, 30.967122], [5.689012, 2.944108, 39.282329], [5.689012, 2.944108, 47.597536]]}, "structure_after_relaxing_A": {"symbols": ["O", "O", "O", "O", "O", "O", "O", "O", "O", "O", "O", "O", "O", "O", "O", "O", "O", "O", "O", "O", "O", "O", "O", "O", "O", "O", "O", "O", "O", "O", "O", "O", "O", "Sn", "Sn", "Sn", "Sn", "Sn", "Sn", "Sn", "Sn", "Sn", "Sn", "Sn", "Pb", "Pb", "Pb", "Pb", "Pb", "Pb", "Pb", "Pb", "Pb", "Pb", "Pb", "O", "O", "O", "O", "O", "O", "O", "O", "O", "O", "O", "O", "O", "O", "O", "O", "O", "O", "O", "O", "O", "O", "O", "O", "O", "O", "O", "O", "O", "O", "O", "O", "O", "O", "O", "O", "O", "O", "O", "Hf", "Hf", "Hf", "Hf", "Hf", "Hf", "Hf", "Hf", "Hf", "Hf", "Hf", "Hf", "Hf", "Sr", "Sr", "Sr", "Pb", "Pb", "Pb", "Sr", "Sr", "Sr", "Sr", "Pb", "Pb", "Pb"], "cell": [[5.697, 0.0, 0.0], [0.0, 5.697, 0.0], [0.0, 0.0, 49.676338]], "positions": [[1.242523, 1.587842, 49.396808], [1.205294, 1.639791, 8.010823], [1.202581, 1.641792, 16.24558], [4.053794, 1.208709, 8.463296], [4.055172, 1.20784, 16.701121], [1.638932, 4.487024, 49.438165], [1.643206, 4.488291, 8.010823], [1.643629, 4.486923, 16.250686], [4.491706, 4.057209, 8.463296], [4.49919, 4.049621, 16.703776], [0.336435, 0.061923, 2.059009], [0.327818, 0.040564, 10.296325], [0.326891, 0.055072, 18.538288], [2.553342, 2.846652, 2.073631], [2.520682, 2.889064, 10.296325], [2.518192, 2.861592, 18.535634], [1.194066, 1.652975, 4.346345], [1.205294, 1.639791, 12.581826], [1.231506, 1.609976, 20.877503], [4.05071, 1.200076, 3.895098], [4.053794, 1.208709, 12.129354], [4.034648, 1.185613, 20.404309], [1.662252, 4.506039, 4.332167], [1.643206, 4.488291, 12.581826], [1.653562, 4.49421, 20.82883], [4.514819, 4.040645, 3.886713], [4.491706, 4.057209, 12.129354], [4.495494, 4.046997, 20.347025], [5.370451, 5.651027, 6.176141], [5.369182, 5.656436, 14.414855], [3.175134, 2.818252, 6.176764], [3.176318, 2.807936, 14.414855], [3.160248, 2.821613, 22.642724], [0.00164, -0.010523, -0.025289], [0.0, 0.0, 8.23706], [0.001619, -0.00128, 16.476591], [2.8485, 2.8485, 8.23706], [2.848244, 2.847605, 16.476103], [0.006079, -0.000365, 4.114947], [0.0, 0.0, 12.35559], [-0.00348, -0.008267, 20.600682], [2.849532, 2.851412, 4.119046], [2.8485, 2.8485, 12.35559], [2.848999, 2.852347, 20.594559], [2.843905, 5.633893, 2.047805], [2.846491, 5.597942, 10.296325], [2.84687, 5.611667, 18.557593], [0.001979, 2.747233, 2.076904], [0.002009, 2.749442, 10.296325], [-0.002652, 2.746166, 18.518079], [2.852673, 0.096876, 6.178514], [2.850509, 0.099058, 14.414855], [5.695258, 2.947252, 6.180916], [5.694991, 2.947558, 14.414855], [5.696158, 2.943508, 22.627437], [1.193945, 1.661583, 24.457762], [1.196095, 1.653593, 32.751245], [1.19806, 1.650965, 41.067581], [4.000114, 1.156136, 24.912418], [4.000626, 1.154066, 33.236422], [4.001207, 1.152776, 41.550236], [4.066122, 1.190795, 0.15854], [1.702762, 4.552233, 24.54347], [1.696374, 4.542934, 32.855425], [1.696182, 4.541303, 41.170293], [4.506585, 4.043437, 25.003501], [4.500905, 4.043407, 33.340603], [4.501376, 4.042642, 41.653181], [4.499979, 4.059504, 0.214003], [0.310274, 0.085999, 26.802289], [0.318218, 0.088895, 35.124726], [0.314991, 0.081997, 43.441943], [2.528416, 2.873442, 26.801683], [2.519726, 2.866661, 35.124726], [2.525622, 2.866881, 43.438723], [1.196796, 1.655483, 29.174266], [1.196095, 1.653593, 37.498206], [1.194215, 1.654639, 45.797104], [3.999804, 1.156693, 28.695566], [4.000626, 1.154066, 37.013029], [3.998728, 1.144715, 45.330084], [1.695708, 4.545673, 29.072703], [1.696374, 4.542934, 37.394026], [1.705342, 4.543717, 45.701478], [4.500893, 4.046235, 28.593873], [4.500905, 4.043407, 36.908848], [4.511025, 4.03179, 45.239095], [5.388631, 5.629769, 22.645079], [5.380145, 5.610921, 30.964735], [5.378782, 5.608105, 39.282329], [5.384608, 5.606854, 47.591886], [3.175306, 2.832312, 30.964637], [3.177274, 2.830339, 39.282329], [3.158296, 2.820501, 47.595654], [0.003673, 0.005638, 24.728191], [0.0, 0.0, 33.045924], [-0.000148, -0.00116, 41.36068], [2.847929, 2.853206, 24.725857], [2.8485, 2.8485, 33.045924], [2.850009, 2.847665, 41.360406], [2.854841, 2.854585, -0.012751], [-0.00166, 0.002628, 28.885715], [0.0, 0.0, 37.203527], [0.005227, -0.002767, 45.518701], [2.849519, 2.852001, 28.884857], [2.8485, 2.8485, 37.203527], [2.850263, 2.84295, 45.515764], [2.87262, 5.575891, 26.80419], [2.874596, 5.56785, 35.124726], [2.87484, 5.56657, 43.438739], [0.010539, 2.76098, 26.796104], [0.007988, 2.752892, 35.124726], [0.012315, 2.752839, 43.444613], [2.822217, 0.134392, 22.651625], [2.821834, 0.129, 30.964641], [2.822404, 0.12915, 39.282329], [2.824336, 0.119433, 47.592101], [5.688728, 2.942965, 30.963303], [5.689012, 2.944108, 39.282329], [5.687975, 2.939863, 47.612965]]}}, "run_times": ["r²SCAN relaxation of a strained layer in the DFT code, 4 runs (20 atoms): 49 to 95 s each on 16 vCPUs (AMD EPYC, Intel Xeon).", "r²SCAN bands and permittivity of a strained layer in the DFT code, 2 runs (20 atoms): 60 to 152 s each on 16 vCPUs (AMD EPYC, Intel Xeon).", "r²SCAN, HSE06, dielectric-dependent hybrid and spin–orbit levels of a strained layer in the DFT code, 2 runs (20 atoms): 130 to 230 s each on 16 vCPUs (AMD EPYC, Intel Xeon).", "r²SCAN relaxation of the superlattice (120 atoms): 438 s on 16 vCPUs (Intel Xeon)."]}